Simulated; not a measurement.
{"formula": "Zr2VPd4As4", "space_group": "Pm", "property": "plasma frequency and Fermi velocity", "method": {"name": "r²SCAN", "program": "The DFT code and BoltzTraP2 26.3.1", "known_error": "In our tests on 28 metals, its plasma frequencies missed the measured ones by 13% in the median and were mostly too high, most of all in the magnets Fe and FeSn, at 1.7 and 2.6 times the measured."}, "notes": ["BoltzTraP2 interpolated the bands from 400 irreducible k-points. The sums over the Fermi surface are at 300 K, without spin–orbit coupling. The plasma frequency is Drude's, unscreened. All electrons are taken to have one mean free path λ, which isn't calculated. Correlations that make electrons heavier are left out.", "These are the figures of the magnetic order that is given, and can change much with that order.", "The remaining notes are on the crystal's structure and ground state.", "r²SCAN can give a metal moments that are too large, or that the real one lacks, and can choose the wrong order."], "caution": "The crystal's structure or ground state is in some doubt; see the notes after the results.", "values": {"plasma_frequency_eV": 1.23, "rms_fermi_velocity_1e5_m_per_s": 1.64, "resistivity_times_mean_free_path_1e-16_ohm_m2": 64.0, "lowest_plasma_frequency_eV": 0.85, "highest_plasma_frequency_eV": 1.71, "resistivity_times_mean_free_path_along_best_axis_1e-16_ohm_m2": 36.9, "resistivity_times_mean_free_path_along_worst_axis_1e-16_ohm_m2": 131}, "structure": {"cell": {"a": 6.415, "b": 3.921, "c": 7.658, "beta": 90.62}, "sites": [["Zr", "1a", 0, 0, 0], ["Zr", "1b", 0.0835, 0.5, 0.3803], ["V", "1a", 0.5071, 0, 0.8659], ["Pd", "1a", 0.3974, 0, 0.2605], ["Pd", "1a", 0.9042, 0, 0.6314], ["Pd", "1b", 0.1845, 0.5, 0.7516], ["Pd", "1b", 0.6874, 0.5, 0.1248], ["As", "1a", 0.3221, 0, 0.5778], ["As", "1a", 0.7928, 0, 0.3165], ["As", "1b", 0.2954, 0.5, 0.062], ["As", "1b", 0.7543, 0.5, 0.8027]], "relaxed_in": "r²SCAN", "starting_structure": "a calculated one from the Open Quantum Materials Database"}, "ground_state": {"method": "r²SCAN", "program": "dft", "energy_above_hull_meV_per_atom": 29, "magnetic_order": "antiferromagnetic", "kind_of_order_is_decided_in_this_method": false}, "notes_on_the_results": {"notes": ["The plasma frequency is 1.71 eV along b, 0.94 at 2° from [101] and 0.85 at 8° from [10−1], with a root mean square of 1.23. On their own k-mesh, these sums have 0.38 states per eV and atom at the Fermi level.", "The resistivity times λ is 36.9 × 10⁻¹⁶ Ω m² along b, 82.5 at 16° from the normal to the ab plane and 131 at 16° from a, with a harmonic mean of 64.0.", "The remaining notes are on the crystal's structure and ground state.", "The magnetic order is undecided, since the lowest states are too close to rank with confidence."]}, "run_times": {"this_property": ["r²SCAN single point with band energies, 6 runs (22 atoms, 224 k-points, spin-polarised): from 2.0 min (bands at 59 k-points) to 5.0 min (bands at 320 k-points) on 16 vCPUs, summing to 21 min.", "BoltzTraP2, band interpolation and Boltzmann transport, 3 runs (22 atoms, 18 bands): from 3 s (59 irreducible k-points) to 4 s (400 irreducible k-points) on 4 vCPUs (Intel Xeon), summing to 10 s.", "Together these used 5.6 vCPU-hours."]}}